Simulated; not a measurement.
{"formula": "KCeS2", "space_group": "R-3m", "property": "orbital make-up of the electronic states", "method": {"name": "r²SCAN+rVV10, with Löwdin's projections of the states", "program": "our DFT code", "known_error": "In our tests on 61 crystals, our DFT code and VASP agreed within 0.05 eV on a centre and 1 point on a share nine times in ten, but another choice of orbitals often changes a share by 10 to 60% of itself, and typically moves a centre by 0.1 eV, or by 0.3 for an early metal's d and 0.7 for a metal's p."}, "notes": ["Our DFT code projects the states on free atoms' orbitals, made orthogonal by Löwdin's method, and our own script averages over energy, so counts and shares are approximate.", "A shell's centre is the mean energy of the middle 80% of its filled states, over all its element's atoms, and its marks are the means around their 10% and 90% points. Its count includes its share of the bonds, so a formally empty shell has one too.", "Energies are from the valence-band top, and states are counted down to −12 eV, or −17 for K 3p, Ce 5d and S 3p. A shell may have gaps between its marks, so its centre is a mean and needn't be a level. Weight in a distant band can pull a mark far out, and the centre too.", "The shares of the highest filled and the lowest empty state are means over any states that are degenerate with them. Those within 0.3 eV can differ, since a flatter band nearby can outweigh that state.", "The rest of the states lies in shells that aren't named, such as most elements' outer s, or in no orbital, as between the atoms. Most metals' empty p shells aren't projected on, so their neighbours' counts and shares take in part of that weight.", "The d shell of Ce is wide enough to take in part of the neighbours' states, so its weight in the filled states can be too high.", "These states are calculated without spin–orbit coupling, which would split Ce 4f.", "The remaining notes are on the crystal's structure and ground state.", "r²SCAN leaves the 4f electron of trivalent Ce at the Fermi level, which can make an insulator a metal. A partly filled 4f shell has several states in r²SCAN, and a calculation can end in one that is up to 0.1 eV per atom above the lowest.", "r²SCAN+rVV10 can choose the wrong magnetic order, or give one to a crystal that really has none."], "caution": "The crystal's structure or ground state is in some doubt; see the notes after the results.", "structure": {"cell": {"a": 4.219, "c": 21.747}, "sites": [["K", "3a", 0, 0, 0], ["Ce", "3b", 0, 0, 0.5], ["S", "6c", 0, 0, 0.2368]], "relaxed_in": "r²SCAN+rVV10", "starting_structure": "a calculated one from the Materials Project"}, "values": {"filled_shells": {"K 3p": {"electrons_per_atom": 6.0, "centre_eV": -14.46, "lower_mark_eV": -14.6, "upper_mark_eV": -14.3}, "Ce 5d": {"electrons_per_atom": 1.7, "centre_eV": null, "lower_mark_eV": null, "upper_mark_eV": -2.8}, "Ce 4f": {"electrons_per_atom": 1.2, "centre_eV": -0.33, "lower_mark_eV": -2.5, "upper_mark_eV": 0.0}, "S 3p": {"electrons_per_atom": 4.8, "centre_eV": -3.06, "lower_mark_eV": -3.9, "upper_mark_eV": -2.4}}, "shares_within_0.3_eV_of_the_valence_band_top_percent": {"Ce 4f": 99, "Ce 5d": 1}, "shares_within_0.3_eV_of_the_conduction_band_bottom_percent": {"Ce 4f": 85, "Ce 5d": 11, "S 3p": 2, "the rest": 3}, "shares_of_the_highest_filled_state_percent": {"Ce 4f": 100}, "shares_of_the_lowest_empty_state_percent": {"Ce 5d": 75, "S 3p": 8, "the rest": 17}, "other_spins_edge_below_the_valence_band_top_eV": 2.09, "other_spins_edge_above_the_conduction_band_bottom_eV": 0.17, "top_and_bottom_have_opposite_spins": false}, "ground_state": {"method": "r²SCAN+rVV10", "program": "our DFT code", "energy_above_hull_meV_per_atom": 0, "magnetic_order": "ferromagnetic", "kind_of_order_is_decided_in_this_method": false}, "notes_on_the_results": {"notes": ["Part of Ce 5d lies far down, among the s bands, which pull its lower mark down to −12.7 eV, and can pull its centre too, which comes out at −4.36 eV, so neither is given as a value.", "The highest energy at which K 3p holds most of the states is −14.37 eV, and the next band begins 1.10 eV above that.", "The remaining notes are on the crystal's structure and ground state.", "The magnetic order is undecided, since the lowest states are too close to rank with confidence.", "The gap depends on the order: in r²SCAN+rVV10 and on the same k-points, another state, with opposed spins and no net moment, has a gap that is 0.07 eV wider.", "Beside the open 4f shell of trivalent Ce, the gap in r²SCAN+rVV10 usually opens at the 4f levels, and one of this size was typically a third of HSE06's in our tests."]}, "run_times": {"this_property": ["Our DFT code, r²SCAN+rVV10 single point with density of states (4 atoms, 8×8×8 k-mesh, 15×15×15 k-mesh for the density of states, spin-polarised): 21 s on 16 vCPUs (AMD EPYC)."]}}